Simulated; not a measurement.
{"material": "amorphous Ge₂₁Sn₁₂Se₆₇", "family": "selector and phase-change alloys", "design": {"base": "Se", "second": "Ge", "second_percent": 21, "third": "Sn", "third_percent": 12, "fourth": null, "fourth_percent": 0}, "nominal_atomic_percent": {"Ge": 21.0, "Se": 67.0, "Sn": 12.0}, "method": "One cell of this glass, which learned potentials quenched from the melt and DFT then relaxed. One cell's values scatter about the glass's. The melts were cooled under a load, which was chosen to bring six trial glasses near their measured densities. So fast a quench leaves more disorder than a real glass has, and the composition may really crystallise or unmix. VASP then calculated the cells in r²SCAN+rVV10 at one k-point, without spin. A cell counts as relaxed if no force is over 0.15 eV/Å. A learned potential proposes how the ions follow a strain or a field, and directions in which it slides are pinned. That can leave one cell's modulus a fifth too high. The moduli are Voigt's averages, an upper bound. Neighbours are counted within 0.4 Å of the sum of their covalent radii but not across four-membered rings, and their means are over the atoms. The mean bond length averages each kind of bond's median. The formation energy is from the elements' crystals and molecules, whose runs had their own cutoff and k-meshes, with no correction. The electrons' responses are plain r²SCAN's. The spectrum is of independent electrons on a finer mesh, with the empty bands raised by HSE06's shift. Tauc's line is fitted where α is 100,000 to 400,000 per cm. The index is at 1550 nm, from that spectrum alone. The index leaves out the defects' absorption, below the Tauc gap or under 0.25 eV in r²SCAN. A nearly gapless cell's index can be a fifth from the others'.", "check_against_measurements": {"summary": "Against measurements on chalcogenide films and glasses, this method's mean error, and its root-mean-square error in a change, were: density 3% low and 4% (32 cases, and 1 with no value); Young's modulus 14% low and 20% (32 cases); index 7% high and 11% (18 cases); dielectric constant κ 4% high and 24% (8 cases, and 2 with no value); Tauc gap 22% low and 29% (27 cases). Over amorphous materials of all sorts, they were 1% high and 2% for 50 bond lengths, and 1% high and 13% for 53 coordination numbers. Between like materials the Tauc gap did no better than predicting no change. There were too few cases to judge dielectric constant κ. No formation energy or thermal conductivity was compared.", "properties": {"density": {"bar": "met", "least_change_taken_as_resolved": "10%"}, "Young's modulus": {"bar": "missed, with an error in a change of 20%, against a bar of 13% and 44% for predicting no change", "least_change_taken_as_resolved": "22%"}, "refractive index": {"bar": "missed, with an error in a change of 11%, against a bar of 3.5% and 22% for predicting no change", "least_change_taken_as_resolved": "13%"}, "mean bond length": {"bar": "missed, with an error in a change of 2.7% among films, against a bar of 2% and 22% for predicting no change", "least_change_taken_as_resolved": "4%"}, "mean coordination number": {"bar": "missed, with an error in a change of 13% (15% among films), against a bar of 10% and 69% for predicting no change", "least_change_taken_as_resolved": "17%"}}, "failed": {"Tauc gap, between like materials": "an error in a change of 29%, against a bar of 9% and 24% for predicting no change"}}, "atoms_in_the_cell": {"Ge": 21, "Se": 67, "Sn": 12}, "density_g_per_cm3": 4.476, "youngs_modulus_gpa": 15.247, "mean_coordination": 2.64, "mean_bond_length_angstrom": 2.447, "formation_energy_ev_per_atom": -0.23, "static_dielectric_constant": 10.015, "refractive_index": 2.596, "tauc_gap_ev": 1.461, "bulk_modulus_gpa": 13.57, "shear_modulus_gpa": 5.807, "electronic_dielectric_constant": 6.612, "hse06_gap_between_levels_at_gamma_ev": 1.661, "failures": [], "structure_from_the_learned_potential": {"cubic_cell_side_angstrom": 14.398, "positions_angstrom": {"Ge": [[3.003, 12.734, 14.297], [0.713, 3.042, 8.045], [7.201, 2.653, 13.452], [0.426, 10.832, 9.485], [0.641, 7.29, 10.719], [0.051, 8.728, 3.708], [9.873, 8.54, 13.397], [11.38, 6.871, 4.233], [2.459, 1.952, 4.939], [12.172, 12.607, 10.967], [5.638, 6.516, 8.06], [8.64, 6.844, 8.335], [12.804, 6.403, 12.651], [6.376, 1.347, 4.785], [0.617, 3.211, 2.129], [4.23, 12.903, 11.526], [0.384, 0.927, 0.094], [3.444, 7.525, 2.789], [10.049, 1.076, 12.238], [9.202, 9.691, 6.295], [2.883, 4.88, 9.202]], "Se": [[3.82, 7.915, 7.492], [10.319, 11.339, 10.457], [9.706, 4.046, 5.294], [5.726, 0.703, 8.074], [6.915, 7.217, 9.92], [13.639, 5.313, 10.656], [8.177, 11.553, 2.272], [10.33, 11.776, 6.12], [12.958, 13.956, 9.158], [5.77, 2.803, 0.873], [0.871, 3.601, 4.441], [3.421, 11.014, 12.698], [3.883, 0.212, 13.138], [0.085, 8.051, 12.899], [0.517, 13.418, 5.528], [3.085, 11.015, 5.472], [10.708, 7.027, 11.805], [6.517, 12.573, 11.019], [1.777, 7.354, 4.5], [9.486, 0.867, 9.946], [0.784, 10.499, 2.344], [9.127, 7.697, 1.066], [13.215, 1.727, 1.722], [4.565, 11.97, 1.52], [8.37, 0.633, 13.823], [7.956, 9.368, 12.311], [14.29, 8.575, 8.891], [0.383, 5.41, 1.275], [6.064, 13.437, 5.101], [5.589, 8.256, 3.544], [13.416, 12.021, 7.898], [7.293, 6.466, 6.399], [1.241, 5.281, 7.513], [9.306, 8.141, 4.443], [13.205, 9.78, 5.454], [1.79, 14.342, 3.678], [2.949, 8.448, 0.718], [11.661, 13.869, 12.964], [4.536, 2.735, 4.214], [2.327, 2.117, 0.879], [14.205, 11.519, 11.647], [9.842, 4.923, 9.079], [2.009, 2.858, 10.157], [2.237, 1.397, 7.201], [14.267, 1.498, 12.29], [8.744, 4.461, 13.176], [2.961, 6.707, 10.736], [11.923, 12.805, 2.432], [12.829, 2.501, 7.81], [6.156, 6.366, 13.815], [7.267, 2.079, 6.873], [10.798, 3.317, 12.592], [12.85, 4.694, 14.357], [2.751, 11.004, 9.06], [12.743, 6.564, 6.153], [3.812, 5.237, 2.356], [10.15, 8.662, 8.198], [9.731, 0.908, 4.337], [10.807, 4.748, 3.354], [5.87, 2.528, 11.487], [7.93, 1.706, 3.023], [11.38, 10.26, 13.922], [0.676, 12.983, 0.416], [2.965, 13.294, 9.549], [4.921, 4.278, 8.286], [7.033, 10.568, 6.773], [12.697, 7.689, 2.442]], "Sn": [[5.032, 9.364, 5.765], [11.434, 4.579, 7.116], [9.67, 12.813, 3.829], [9.272, 11.84, 12.919], [13.661, 11.803, 3.944], [0.954, 3.892, 12.577], [3.977, 12.739, 3.846], [6.978, 0.588, 10.275], [3.436, 5.952, 14.11], [6.591, 5.188, 1.836], [10.493, 9.948, 2.178], [6.643, 8.89, 0.33]]}}, "structure_relaxed_by_dft": {"cubic_cell_side_angstrom": 14.513, "positions_angstrom": {"Ge": [[3.003, 12.961, 14.499], [0.124, 2.678, 8.491], [7.386, 2.604, 13.64], [0.472, 10.914, 9.564], [0.733, 7.292, 10.69], [0.086, 8.88, 3.758], [10.07, 8.573, 13.471], [11.49, 6.97, 4.159], [2.42, 1.98, 5.207], [12.293, 12.708, 10.987], [5.596, 6.54, 8.028], [8.679, 6.776, 8.241], [13.085, 6.412, 12.773], [6.315, 1.272, 4.9], [0.725, 3.288, 2.224], [4.253, 13.101, 11.706], [0.38, 1.056, 0.127], [3.474, 7.648, 2.81], [10.139, 0.988, 12.383], [9.267, 9.712, 6.246], [2.8, 4.677, 9.271]], "Se": [[3.835, 8.043, 7.544], [10.481, 11.377, 10.452], [9.534, 4.297, 5.031], [5.684, 0.856, 8.25], [6.981, 7.085, 9.885], [13.843, 5.311, 10.735], [8.274, 11.725, 2.29], [10.406, 11.81, 6.171], [13.04, 14.066, 9.162], [5.877, 2.919, 0.887], [1.044, 3.768, 4.514], [3.447, 11.22, 12.908], [3.962, 0.298, 13.347], [0.234, 8.101, 12.883], [0.471, 13.526, 5.72], [3.057, 11.048, 5.583], [10.947, 6.992, 11.957], [6.532, 12.724, 11.151], [1.784, 7.433, 4.504], [9.561, 0.865, 10.083], [0.797, 10.703, 2.438], [9.244, 7.817, 1.046], [13.431, 1.795, 1.888], [4.554, 12.267, 1.654], [8.432, 0.499, 13.952], [8.148, 9.367, 12.331], [0.037, 8.65, 8.865], [0.389, 5.524, 1.436], [5.916, 13.507, 5.315], [5.588, 8.536, 3.497], [13.527, 12.097, 7.972], [7.25, 6.511, 6.34], [0.941, 4.996, 7.836], [9.375, 8.216, 4.371], [13.318, 9.864, 5.517], [1.712, 14.474, 3.842], [2.9, 8.533, 0.746], [11.799, 13.898, 13.027], [4.48, 2.603, 4.217], [2.376, 2.196, 0.867], [14.328, 11.636, 11.696], [9.924, 4.855, 8.899], [2.612, 2.771, 10.605], [2.12, 1.395, 7.406], [14.262, 1.682, 12.489], [9.027, 4.316, 13.274], [3.02, 6.637, 10.701], [12.008, 12.964, 2.551], [12.751, 2.368, 6.796], [6.224, 6.49, 13.885], [7.285, 2.044, 6.947], [11.064, 3.064, 13.049], [12.904, 5.08, 0.238], [2.811, 11.222, 9.2], [12.768, 6.513, 6.082], [3.923, 5.353, 2.395], [10.192, 8.611, 8.122], [9.718, 0.913, 4.432], [10.804, 4.92, 3.162], [6.001, 2.542, 11.705], [7.875, 1.594, 3.118], [11.526, 10.344, 14.007], [0.667, 13.206, 0.429], [2.953, 13.5, 9.743], [4.791, 4.338, 8.068], [7.117, 10.636, 6.736], [12.854, 7.885, 2.434]], "Sn": [[5.064, 9.453, 5.812], [11.382, 4.446, 6.815], [9.742, 12.927, 3.91], [9.43, 11.868, 12.901], [13.758, 11.949, 4.072], [1.254, 3.922, 12.58], [3.843, 12.865, 4.003], [7.038, 0.628, 10.396], [3.499, 6.045, 14.243], [6.692, 5.333, 1.802], [10.594, 10.096, 2.184], [6.813, 8.997, 0.233]]}}, "run_times": ["melt and quench on a learned NEP in LAMMPS, and an anneal on PET-MAD-S 1.6, 6 runs (100 atoms): 901 to 938 s each on 4 vCPUs (AMD EPYC).", "r²SCAN+rVV10 relaxation in VASP, 6 runs (100 atoms): 411 to 2,035 s each on 16 vCPUs (AMD EPYC).", "r²SCAN response to a field in VASP, 4 runs (100 atoms): 1,287 to 2,552 s each on 16 vCPUs (AMD EPYC).", "r²SCAN+rVV10 force constants in VASP, 4 runs (100 atoms): 500 to 876 s each on 16 vCPUs (AMD EPYC).", "r²SCAN+rVV10 elastic constants in VASP, 6 runs (100 atoms): 690 to 1,706 s each on 16 vCPUs (AMD EPYC, Intel Xeon).", "HSE06 levels in VASP, 4 runs (100 atoms): 242 to 1,123 s each on 16 vCPUs (AMD EPYC).", "r²SCAN optical spectrum in VASP, 4 runs (100 atoms): 397 to 886 s each on 16 vCPUs (AMD EPYC, Intel Xeon)."]}